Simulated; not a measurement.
{"formula": "KY2CuS4", "space_group": "Cmcm", "property": "spin–orbit splittings at the band edges", "method": {"name": "r²SCAN with spin–orbit coupling", "program": "dft", "known_error": "In our tests on 11 semiconductors with no atom heavier than tellurium, r²SCAN's split-off energies were typically 5% under the measured ones (in Carrier and Wei, arXiv:cond-mat/0403409), while its gaps are usually too narrow, and its spin splittings have had only one test against measurement (Sakano et al., arXiv:1205.3005)."}, "notes": ["The bands, and so the gap, were made self-consistent with spin–orbit coupling, with no atom moved.", "The crystal has an inversion, which with time reversal keeps every level twofold, so no band's spins are split.", "Coordinates of k are in the reciprocal axes of the conventional cell.", "The remaining notes are on the crystal's structure and ground state.", "r²SCAN puts Cu's and Ag's filled d levels too high, so such a compound's gap is typically 0.6 to 1.1 eV too narrow, and can close."], "structure": {"cell": {"a": 3.951, "b": 13.459, "c": 13.687}, "sites": [["K", "4c", 0, 0.1089, 0.25], ["Y", "8f", 0, 0.3655, 0.0627], ["Cu", "4c", 0, 0.8371, 0.25], ["S", "4a", 0, 0, 0], ["S", "4c", 0, 0.4304, 0.25], ["S", "8f", 0, 0.2631, 0.6117]], "relaxed_in": "r²SCAN", "starting_structure": "a measured one from the Crystallography Open Database"}, "values": {"r²SCAN_gap_without_the_coupling_eV": 1.19, "r²SCAN_gap_with_the_coupling_eV": 1.18, "valence_top_at": "Γ", "conduction_bottom_at": "zone-boundary point k = (0, 1, 0)", "valence_spin_splitting_meV": 0, "valence_spin_splitting_coefficient_α_eV_Å": 0, "conduction_spin_splitting_meV": 0, "conduction_spin_splitting_coefficient_α_eV_Å": 0}, "ground_state": {"method": "r²SCAN", "program": "dft", "energy_above_hull_meV_per_atom": 0, "magnetic_order": "none"}, "notes_on_the_results": {"notes": ["Without the coupling, neither edge is a threefold level that lies clear of the other bands, so no split-off energy is given."]}, "run_times": {"this_property": ["r²SCAN+SOC single point with band energies (16 atoms, 24 k-points, with a search for the band edges over many further k-points): 17 s on 16 vCPUs (AMD EPYC)."]}}